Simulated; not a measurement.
{"formula": "Tm2Ni2Al", "space_group": "Immm", "property": "plasma frequency and Fermi velocity", "method": {"name": "r²SCAN", "program": "Our DFT code and BoltzTraP2 26.3.1", "known_error": "In our tests on 28 metals, its plasma frequencies missed the measured ones by 13% in the median and were mostly too high, most of all in the magnets Fe and FeSn, at 1.7 and 2.6 times the measured."}, "notes": ["BoltzTraP2 interpolated the bands from 356 irreducible k-points. The sums over the Fermi surface are at 300 K, without spin–orbit coupling. The plasma frequency is Drude's, unscreened. All electrons are taken to have one mean free path λ, which isn't calculated. Correlations that make electrons heavier are left out.", "The remaining notes are on the crystal's structure and ground state.", "Tm is calculated as trivalent, with its 4f electrons held in the core, so their moment and levels are left out. Its PAW file is pslibrary's, regenerated with an added f projector that was set by agreement with VASP."], "values": {"plasma_frequency_eV": 4.11, "rms_fermi_velocity_1e5_m_per_s": 4.66, "resistivity_times_mean_free_path_1e-16_ohm_m2": 14.5, "lowest_plasma_frequency_eV": 2.73, "highest_plasma_frequency_eV": 5.31, "resistivity_times_mean_free_path_along_best_axis_1e-16_ohm_m2": 9.86, "resistivity_times_mean_free_path_along_worst_axis_1e-16_ohm_m2": 27.3}, "structure": {"cell": {"a": 4.124, "b": 5.306, "c": 8.128}, "sites": [["Tm", "4i", 0, 0, 0.2976], ["Ni", "4g", 0, 0.267, 0], ["Al", "2b", 0, 0.5, 0.5]], "relaxed_in": "r²SCAN", "starting_structure": "a calculated one from the Materials Project"}, "ground_state": {"method": "r²SCAN", "program": "our DFT code", "energy_above_hull_meV_per_atom": 0, "magnetic_order_without_4f_moments": "none"}, "notes_on_the_results": {"notes": ["The plasma frequency is 5.31 eV along a, 3.86 along c and 2.73 along b, with a root mean square of 4.11.", "The resistivity times λ is 9.86 × 10⁻¹⁶ Ω m² along a, 14.5 along c and 27.3 along b, with a harmonic mean of 14.5."]}, "run_times": {"this_property": ["Our DFT code, r²SCAN single point with band energies, 3 runs (5 atoms, 576 k-points): from 10 s (bands at 152 k-points) to 19 s (bands at 320 k-points) on 4 vCPUs (AMD EPYC), summing to 44 s.", "BoltzTraP2, band interpolation and Boltzmann transport, 2 runs (5 atoms, 4 bands): 4 s (152 irreducible k-points) and 4 s (356 irreducible k-points) on 4 vCPUs (Intel Xeon).", "Together these used 3.5 vCPU-minutes."]}}